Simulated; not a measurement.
{"formula": "LiZnN", "space_group": "F-43m", "property": "an insulator's quasiparticle gap, with spin–orbit coupling", "method": {"name": "G₀W₀ with spin–orbit coupling, starting from the crystal as relaxed in r²SCAN", "program": "dft", "run_in": "G₀W₀ with spin–orbit coupling", "as_run": ["G₀W₀ from r²SCAN, by the DFT code, on the structure that r²SCAN relaxed in the DFT code, with the screening's full dependence on frequency and without phonons. Each band edge is then moved as spin–orbit coupling moves it in r²SCAN. G₀W₀'s gap includes the effect of the self-energy's off-diagonal terms."], "by_quantity": ["band gap, least direct gap: G₀W₀ from r²SCAN, plus r²SCAN's shift by spin–orbit coupling"], "in_general": "One step of many-body perturbation theory corrects the band edges, usually r²SCAN's. With elements beyond Ni, each then moves as spin–orbit coupling moves it in r²SCAN. Excitons and phonons are left out. On 23 heavy-atom crystals it missed measured gaps by 0.2 eV on average and 0.9 at worst, mostly too wide. Beyond those, CsF's was 0.8 too narrow. Those tests extrapolated the basis, where this calculation takes the DFT code's correction for it, and their errors needn't hold where compact d or f levels form a band edge. None of these tests had the self-energy's off-diagonal terms. The DFT code calculates the quasiparticle levels, and r²SCAN's with and without the coupling. Our own scripts extrapolate the first in k-points, apply the DFT code's correction for the incomplete basis and the effect of its off-diagonal terms, interpolate them onto the crystal's denser bands, and add the coupling's effect.", "caveats": ["No parameter was fitted to measurement, but r²SCAN is G₀W₀'s usual start here because it came nearest to measured gaps in tests, which may have included this crystal."]}, "caution": "Some of these results are doubtful; see the notes after them.", "values": {"band_gap_by_G₀W₀_plus_r²SCAN's_shift_by_spin–orbit_coupling_in_eV": 2.11, "least_direct_gap_by_G₀W₀_plus_r²SCAN's_shift_by_spin–orbit_coupling_in_eV": 2.11, "excess_of_the_least_direct_gap_over_the_band_gap_by_G₀W₀_plus_r²SCAN's_shift_by_spin–orbit_coupling_in_eV": 0}, "structure": {"cell": {"a": 4.863}, "sites": [["Li", "4a", 0, 0, 0], ["Zn", "4b", 0.5, 0.5, 0.5], ["N", "4c", 0.25, 0.25, 0.25]], "relaxed_in": "r²SCAN", "starting_structure": "a measured one from the Crystallography Open Database"}, "notes_on_the_results": {"notes": ["G₀W₀ from r²SCAN, by the DFT code, on the structure that r²SCAN relaxed in the DFT code, with the screening's full dependence on frequency and without phonons. Each band edge is then moved as spin–orbit coupling moves it in r²SCAN. G₀W₀'s gap includes the effect of the self-energy's off-diagonal terms.", "Band gap in G₀W₀, with spin–orbit coupling: 2.11 eV, direct, at Γ. Without the coupling the band gap is 2.12 eV. The steps and the error that follow are of that gap.", "In r²SCAN, G₀W₀'s two edge states lie 1.05 eV apart. With bare exact exchange in place of r²SCAN's exchange and correlation they would lie 8.6 eV apart, so screening and the bands' mixing together take back 6.4 eV. The quasiparticles' weights Z are 0.75 at the top and 0.79 at the bottom.", "Convergence: 512 k-points, with the screening and the empty bands cut off at 100 eV, give an unconverged 1.76 eV between the two states that form the edges once the basis is corrected, but before the bands mix. Extrapolating the mesh, from 216 and 512 points, changes that by +0.05 eV. The DFT code's own correction for the incomplete basis, taken from two further runs on that finer mesh, one without it and one with it and with the program's own choice of bands and screening cutoff, changes it by +0.37 eV. The self-energy's off-diagonal terms, which let the bands mix, are from one more run on that mesh, and change the gap by −0.06 eV. The numerical error is about ±0.25 eV, mostly from the basis. That error's share from the basis isn't measured for this crystal, but is taken as 40% of the correction, and at least 0.25 eV. That of the mixing isn't estimated, and is left out.", "G₀W₀ more than doubles r²SCAN's gap, so it depends more than usual on that start. In our tests on 14 such crystals (with an extrapolated basis), a start from HSE06 gave 0.1 to 1.3 eV more, with a median of 0.45. Where r²SCAN mixes Zn's filled 3d levels into the valence top, the off-diagonal terms can undo part of that and raise the top, though no second code has checked by how much. The weights Z, the gaps between the same states and any remark on the bands' order are for the states before they mix. The compact d levels of Zn converge very slowly with the basis in GW, so where they form a band edge, the gap rests on the DFT code's correction for that basis, and may be off by a few tenths of an eV. But its accuracy isn't established for Zn, where the error may be larger.", "The self-energy's off-diagonal terms, which G₀W₀ usually leaves out, are included here. They change its band gap by −0.06 eV, and that figure may be off by an amount that isn't measured for this crystal."], "on_the_method": {"caveats": ["Where r²SCAN mixes Zn's filled 3d levels into the valence top, the off-diagonal terms can undo part of that and raise the top, though no second code has checked by how much. The weights Z, the gaps between the same states and any remark on the bands' order are for the states before they mix. The compact d levels of Zn converge very slowly with the basis in GW, so where they form a band edge, the gap rests on the DFT code's correction for that basis, and may be off by a few tenths of an eV. But its accuracy isn't established for Zn, where the error may be larger.", "The self-energy's off-diagonal terms, which G₀W₀ usually leaves out, are included here. They change its band gap by −0.06 eV, and that figure may be off by an amount that isn't measured for this crystal.", "The numerical error is about ±0.25 eV, mostly from the basis. That error's share from the basis isn't measured for this crystal, but is taken as 40% of the correction, and at least 0.25 eV. That of the mixing isn't estimated, and is left out.", "G₀W₀ more than doubles r²SCAN's gap, so it depends more than usual on that start. In our tests on 14 such crystals (with an extrapolated basis), a start from HSE06 gave 0.1 to 1.3 eV more, with a median of 0.45."], "uncertainty_of_the_calculation": {"band gap": "0.25 eV"}}}, "run_times": {"this_calculation": ["G₀W₀@r²SCAN quasiparticle energies with their ground state, 2 runs (3 atoms, 75 bands, 100 eV screening cutoff): 5 s (6×6×6 k-mesh) and 22 s (8×8×8 k-mesh) on 4 vCPUs.", "G₀W₀@r²SCAN quasiparticle energies without the basis correction, with their ground state (3 atoms, 8×8×8 k-mesh, 75 bands, 100 eV screening cutoff): 36 s on 4 vCPUs (Intel Xeon).", "G₀W₀@r²SCAN quasiparticle energies with the basis correction, with their ground state (3 atoms, 8×8×8 k-mesh, 59 bands, 100 eV screening cutoff): 52 s on 4 vCPUs (Intel Xeon).", "G₀W₀@r²SCAN quasiparticle energies with the basis correction and off-diagonal terms, with their ground state (3 atoms, 8×8×8 k-mesh, 59 bands, 100 eV screening cutoff): 22 s on 4 vCPUs (Intel Xeon).", "r²SCAN single point with band energies (3 atoms, 7×7×7 k-mesh, bands at 34 k-points): 3 s on 4 vCPUs (AMD EPYC).", "r²SCAN+SOC single point with band energies (3 atoms, 7×7×7 k-mesh, with a search for the band edges over many further k-points): 4 s on 4 vCPUs (AMD EPYC).", "Together these used 9.6 vCPU-minutes."]}}